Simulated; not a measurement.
{"formula": "HfPdCuZn", "space_group": "F-43m", "property": "relaxed structure and formation energy", "method": {"name": "r²SCAN", "program": "dft", "known_error": "On alloys and other crystals with few anions or none in our tests, it missed measured formation enthalpies by 0.05 eV per atom and volumes by 1.5% on average. Its competing phases and elements may have used any of our builds. Put on one zero, their energies agreed within 0.13 meV per atom in nine of ten, but about one magnetic run in fifty ended in another state."}, "notes": ["A learned potential took the relaxation's first steps, and DFT finished it. No distortion of lower symmetry was looked for, except any that an order of spins or orbitals brings, so the crystal may be unstable against one.", "The values with spin–orbit coupling rest on a further run, with no atom moved. All the others leave it out.", "The hull is built from a list of measured and predicted phases of these elements, in the same method. Most of those were relaxed by a learned potential and then loosely by DFT, which in a few left the potential's cell as it was.", "In our tests the cohesive energies of 22 transition metals missed by 0.4 eV per atom on average, and a compound carries its elements' errors in proportion.", "The states at the Fermi level are averaged over about 0.1 eV.", "Our list of phases has no other structure of this formula, so none was compared."], "structure": {"cell": {"a": 6.258}, "sites": [["Hf", "4a", 0, 0, 0], ["Pd", "4c", 0.25, 0.25, 0.25], ["Cu", "4d", 0.75, 0.75, 0.75], ["Zn", "4b", 0.5, 0.5, 0.5]], "relaxed_in": "r²SCAN", "before_relaxation": {"source": "a calculated one from the Open Quantum Materials Database", "space_group": "F-43m", "cell": {"a": 6.305}, "sites": [["Hf", "4a", 0, 0, 0], ["Pd", "4c", 0.25, 0.25, 0.25], ["Cu", "4d", 0.75, 0.75, 0.75], ["Zn", "4b", 0.5, 0.5, 0.5]]}}, "values": {"formation_energy_eV_per_atom": -0.411, "energy_above_hull_meV_per_atom": 56, "cohesive_energy_eV_per_atom": 4.37, "band_gap_eV": 0.0, "states_at_fermi_level_per_eV_per_atom": 0.56, "unenhanced_sommerfeld_coefficient_mJ_per_K2_per_mol_of_atoms": 1.32, "density_g_per_cm3": 11.22, "volume_Å3_per_atom": 15.32, "magnetic_order": "none", "formation_energy_with_spin_orbit_eV_per_atom": -0.412, "band_gap_with_spin_orbit_eV": 0.0, "states_at_fermi_level_with_spin_orbit_per_eV_per_atom": 0.55, "dimensions_of_bonding": 3, "is_polar": false, "nearest_neighbours_Å": {"Hf–Cu": 2.71, "Hf–Pd": 2.71, "Pd–Zn": 2.71}, "neighbours": {"Hf": "4 Pd at 2.71 Å, 4 Cu at 2.71 Å and 6 Zn at 3.13 Å", "Pd": "4 Hf at 2.71 Å, 4 Zn at 2.71 Å and 6 Cu at 3.13 Å", "Cu": "4 Hf at 2.71 Å, 4 Zn at 2.71 Å and 6 Pd at 3.13 Å", "Zn": "4 Pd at 2.71 Å, 4 Cu at 2.71 Å and 6 Hf at 3.13 Å"}, "lowest_mixture_of_other_formulas": [{"formula": "Hf2Pd3Zn", "space_group": "P4mm", "share_of_atoms": 0.408, "formation_energy_eV_per_atom": -0.731, "structure_is_from": "OQMD"}, {"formula": "Hf6Cu7Zn16", "space_group": "Fm-3m", "share_of_atoms": 0.321, "formation_energy_eV_per_atom": -0.238, "structure_is_from": "the Materials Project"}, {"formula": "HfPdCu4", "space_group": "F-43m", "share_of_atoms": 0.256, "formation_energy_eV_per_atom": -0.333, "structure_is_from": "OQMD"}, {"formula": "Hf3Pd2CuZn3", "space_group": "P-62m", "share_of_atoms": 0.014, "formation_energy_eV_per_atom": -0.466, "structure_is_from": "Alexandria"}], "energy_above_that_mixture_meV_per_atom": 56}, "notes_on_the_results": {"notes": ["The formation energy is relative to hcp Hf, fcc Pd (ferromagnetic in r²SCAN, unlike the real metal; the moments lower that metal by about 10 meV per Pd atom), fcc Cu and hcp Zn.", "No lower state came from starting with parallel or opposed spins."]}, "run_times": {"relaxation_and_ground_state": ["The learned potential PET-MAD, first guess at the structure, which DFT may not use (4 atoms): 13 s on 4 vCPUs (Intel Xeon).", "r²SCAN single point, 7 runs: from 6 s (4 atoms, 5×5×5 k-mesh, spin-polarised) to 30 s (8 atoms, 256 k-points, spin-polarised, light settings) on 4 vCPUs (Intel Xeon), summing to 1.8 min.", "r²SCAN relaxation, 2 runs (4 atoms, 4 steps): 12 s (9×9×9 k-mesh) and 29 s (15×15×15 k-mesh) on 4 vCPUs (Intel Xeon).", "r²SCAN single point with band energies (4 atoms, 9×9×9 k-mesh, bands at 132 k-points): 13 s on 4 vCPUs (Intel Xeon).", "r²SCAN single point with density of states (4 atoms, 13×13×13 k-mesh): 20 s on 4 vCPUs (Intel Xeon).", "r²SCAN+SOC single point with density of states (4 atoms, 13×13×13 k-mesh): 14 s on 16 vCPUs (Intel Xeon).", "Together these used 17 vCPU-minutes."]}}